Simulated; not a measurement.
{"material": "amorphous SiO₂/largely crystalline HfO₂ with an oxide layer of 50% Be and 50% Ti", "family": "dipole layers between amorphous silica and largely crystalline hafnia", "design": {"dopant": "Ti", "codopant": "Be", "share": 50}, "added_cations_1e14_per_cm2": {"Be": 3.63, "Ti": 3.63}, "method": "Learned potentials made this structure. NEP89 quenched the two films, and PET-MAD relaxed them, and then, with every mass set to 25 u, melted the middle of the stack at 5000 K, held it at 3200 K for 4.5 ps, cooled it to 1400 K in 9 ps and then to 100 K, and relaxed it. r²SCAN in our DFT code at 500 eV (PAW, Γ point, dipole correction) then relaxed it for up to 12 steps, towards 0.12 eV/Å. Atoms tagged 0 stayed where the potentials put them, and those tagged 2 moved as one body. The undoped stacks' and crystalline oxides' values were calculated beforehand in our DFT code, with the same PAW files. A threshold shift is the vacuum step of a blank, which is the same stack with a layer of HfO₂, less this stack's.", "check_against_measurements": {"summary": "This method missed its check against measured shifts twice. At first, against the stack with no layer, only three of La, Al, Y, Mg and Sc had the right sign, where four were asked. The blank was brought in after that, and Ti, Ta, Sr and three lanthanides were tried, the last with Y standing in for them in the melt. Differences between layers were then 0.32 V off (root mean square), where 0.25 was allowed and predicting no change gives 0.44. Against the blank, ten of the 11 shifts were too negative, and two of the three measured as positive weren't reproduced. The most negative shift was about twice the largest reported for it, and for the four new elements with negative measured shifts, differences were no better than predicting none. So the check supports a large change's direction, and not its size. Most measured doses are unknown, and two values are inferred from abstracts. The other elements, and the gap, thickness and energy, are unchecked.", "properties": {"threshold shift": {"bar": "missed, with differences between layers 0.32 V off, where 0.25 was allowed and predicting no change gives 0.44, and two of three measured positive shifts not reproduced", "least_change_taken_as_resolved": "0.75 V"}}}, "limits": "There is no silicon channel, gate metal or fixed charge, and the layer was put at the interface by hand. The potentials have no explicit long-range electrostatics. PET-MAD's energies favour large dipoles more than r²SCAN's do, so it probably exaggerates differences between layers. The slab's free faces can set its gap. The melt's height is fixed by an assumed volume for each oxide, which the added thickness mostly repeats.", "zero_of_the_shifts": "The blank only adds HfO₂ to HfO₂, which should shift nothing, yet its vacuum step lies 0.26 ± 0.05 V from that of the stack with no layer, for an unknown cause. So the zero of these shifts is unsure by about that much, and those from the blank were mostly more negative than the measured ones.", "cells": 128, "threshold_shift_V": {"mean": 0.081, "standard_error": 0.068}, "added_thickness_angstrom": {"mean": 1.77, "standard_error": 0.02}, "slab_gap_r2SCAN_plus_HSE06_opening_eV": {"mean": 4.303, "standard_error": 0.048}, "energy_per_cation_from_crystalline_oxide_eV": {"mean": 0.299, "standard_error": 0.03}, "single_cells_shifts_V": [0.83, -0.12, -0.99, -0.44, -0.07, 1.54, -0.06, -0.29, -0.35, 0.83, -0.81, -0.31, -0.11, -0.15, 0.66, -0.08, -0.41, -0.28, 0.78, 0.79, -0.87, 0.5, 0.57, -0.12, 0.4, 1.38, -0.45, -0.62, 0.15, 0.13, 0.07, 0.08, -1.58, -0.09, 1.13, -0.24, 0.49, 0.24, 0.2, 0.4, -2.52, 0.54, 0.34, 0.61, 0.47, 0.71, 0.74, 0.86, -0.92, 0.2, -0.99, 0.44, -1.57, -0.58, 0.53, -0.14, -0.18, -0.19, -0.02, -0.28, 0.6, 1.1, 0.57, 0.51, -0.72, 0.63, -0.69, 0.37, 0.03, -0.07, -0.57, 1.78, -0.34, 1.38, 1.03, 0.48, 0.3, 0.85, -0.82, -0.96, -0.65, -0.68, -0.5, -0.17, 1.09, -1.88, -0.55, 1.28, 0.1, -0.2, 0.7, -0.09, 0.03, 0.49, -0.43, 0.53, 0.74, -1.39, 0.46, -1.13, -0.98, -0.18, 1.3, 0.78, 1.34, 1.04, -0.57, 0.77, 0.85, -0.08, -0.41, -1.02, 0.79, -0.11, 2.14, 0.53, -0.21, -0.59, -0.09, -0.62, 0.01, 0.83, 1.15, 0.08, 0.42, -0.87, 0.45, -0.34], "report": "Means over 128 cells, each ± its standard error. Learned potentials melted, quenched and relaxed them, and r²SCAN relaxed their middles further.\nThreshold shift from the blank: +0.08 ± 0.07 V. Single cells scatter by 0.77 V, with quartiles of −0.41, +0.03 and +0.60 V.\nThat is a dipole of +0.03 ± 0.02 D for each added cation, counted positive where the hafnia's side is positive.\nFrom the stack with no layer, the shift would be +0.35 ± 0.07 V. The check against measurements didn't settle which zero is better.\nFormal ionic charges on the same atoms, with no electronic screening, would give −0.03 ± 0.28 V from the blank.\nIn 4 of the cells, HSE06 at fixed atoms moves the shift by −0.02 ± 0.02 V. That isn't included.\nNo measured shift was compared for Be.\nMeasured with Ti alone, in other stacks: about +0.25 V for 1 nm of its oxide (Maeng et al., Applied Physics Letters 96, 082905, 2010).\nBe: effective coordination number 3.2, with Be–O bonds of 1.58 Å. Of its oxygens, 44% also bind Si and 55% Hf. Its depths have a standard deviation of 2.1 Å.\nTi: effective coordination number 4.3, with Ti–O bonds of 1.87 Å. Of its oxygens, 33% also bind Si and 61% Hf. Its depths have a standard deviation of 1.8 Å.\nAgainst the stack with no layer, Si–O–Si bridges change by −2.5 ± 0.2 a cell, and oxygens on just one Si by +5.0 ± 0.3. Against the blank, whose HfO₂ itself opens about two bridges, they change by −0.4 ± 0.2 and +0.9 ± 0.3.\nThickness added to the stack with no layer: +1.77 ± 0.02 Å. The melt was held 1.70 Å taller, by an assumed 23.4 Å³ for each added cation with its oxygen, so this thickness mostly repeats an input.\nGap of the whole slab: 4.30 ± 0.05 eV, against 5.09 in the blank. It is r²SCAN's mean of 3.03 eV, plus the 1.28 eV that HSE06 adds in 4 of the cells.\nIn r²SCAN the highest filled state lies 94% on O, with 29% in the two unmelted outer layers. In r²SCAN the lowest empty state lies 74% on Ti, 21% on O, with 2% in the two unmelted outer layers. A state's shares are as our DFT code divides it among the atoms, and another division would give other shares.\nEnergy to take in a cation from BeO (space group 186, relaxed in r²SCAN in VASP) and TiO₂ (space group 136, relaxed in r²SCAN in VASP): +0.30 ± 0.03 eV. It includes what the fast quench leaves in the glass.\nr²SCAN's root mean square force on the melted atoms was 0.17 eV/Å before it relaxed them. The largest force left in a cell has a median of 0.10 eV/Å, and is at most 1.28.", "run_times": ["melt and quench of 2 cells with the learned potential PET-MAD, 64 runs (164 atoms): 2,217 to 6,527 s each on 4 vCPUs (AMD EPYC, Intel Xeon).", "r²SCAN relaxation in our DFT code, 128 runs (164 atoms): 104 to 839 s each on 16 vCPUs (AMD EPYC, Intel Xeon).", "HSE06 single point in our DFT code, 4 runs (164 atoms): 380 to 562 s each on 16 vCPUs (AMD EPYC)."]}